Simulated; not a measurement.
{"formula": "Tl3InF6", "space_group": "Fm-3m", "property": "infrared spectrum", "method": {"name": "r²SCAN, from the harmonic vibrations at Γ and the Born charges", "program": "dft", "known_error": "In our tests of r²SCAN on 200 measured infrared and Raman lines of 41 crystals, half of the frequencies were within 1.6% and nine in ten within 7%, soft ones worst, but no intensity was compared with a measurement."}, "notes": ["By symmetry, the optical modes are A1g + Eg + 2T2g, seen in Raman spectra alone; 4T1u, seen in infrared spectra alone; and T1g + T2u, seen in neither.", "Only a few kinds of bond are examined in naming a mode's motion, so it may also stretch others.", "The lines are at their harmonic, transverse frequencies, and a negative one is imaginary. Stability away from Γ wasn't calculated. Intensities are areas, averaged over directions and for a mole of the formula as it's written. A relative one has the largest as 100, and is null where symmetry forbids the line. Only the main shares of the kinetic energy are given.", "The values leave out spin–orbit coupling.", "The remaining notes are on the crystal's structure and ground state.", "Without spin–orbit coupling, the gap in r²SCAN of a halide of Tl or Pb is typically about 10% too narrow.", "With spin–orbit coupling a gap in r²SCAN is usually too narrow, so it needn't be nearer the real one than the gap without."], "caution": "Some of these results are doubtful; see the notes after them.", "values": {"infrared_active_lines": 4, "strongest_line_cm-1": null, "as_calculated_for_the_unstable_structure": {"strongest_line_cm-1": 443, "its_intensity_km_per_mol": 1487, "total_intensity_km_per_mol": 2463, "highest_polar_longitudinal_frequency_cm-1": 491, "lines": [{"frequency_cm-1": -103, "symmetry": "T1g", "relative_intensity": null, "raman_active": false, "kinetic_energy": "F 100%", "motion": "turns InF₆ groups"}, {"frequency_cm-1": -55, "symmetry": "T1u", "relative_intensity": 40, "raman_active": false, "kinetic_energy": "F 49%, Tl 40%"}, {"frequency_cm-1": -33, "symmetry": "T2g", "relative_intensity": null, "raman_active": true, "kinetic_energy": "Tl 94%"}, {"frequency_cm-1": 50, "symmetry": "T2u", "relative_intensity": null, "raman_active": false, "kinetic_energy": "F 100%", "motion": "bends InF₆ groups"}, {"frequency_cm-1": 69, "symmetry": "T1u", "relative_intensity": 13, "raman_active": false, "kinetic_energy": "Tl 81%, F 18%"}, {"frequency_cm-1": 151, "symmetry": "T2g", "relative_intensity": null, "raman_active": true, "kinetic_energy": "F 94%", "motion": "bends InF₆ groups"}, {"frequency_cm-1": 173, "symmetry": "T1u", "relative_intensity": 13, "raman_active": false, "kinetic_energy": "In 56%, F 38%", "motion": "bends InF₆ groups"}, {"frequency_cm-1": 398, "symmetry": "Eg", "relative_intensity": null, "raman_active": true, "kinetic_energy": "F 100%", "motion": "stretches In–F antisymmetrically"}, {"frequency_cm-1": 443, "symmetry": "T1u", "relative_intensity": 100, "raman_active": false, "kinetic_energy": "F 81%, In 18%", "motion": "stretches In–F antisymmetrically"}, {"frequency_cm-1": 515, "symmetry": "A1g", "relative_intensity": null, "raman_active": true, "kinetic_energy": "F 100%", "motion": "stretches In–F symmetrically"}]}}, "structure": {"cell": {"a": 9.303}, "sites": [["Tl", "4a", 0, 0, 0], ["Tl", "8c", 0.25, 0.25, 0.25], ["In", "4b", 0.5, 0.5, 0.5], ["F", "24e", 0.2776, 0, 0]], "relaxed_in": "r²SCAN", "starting_structure": "a calculated one from the Materials Cloud three-dimensional crystals database, as copied in the data set Massive Atomic Diversity"}, "ground_state": {"method": "r²SCAN", "program": "dft", "energy_above_hull_meV_per_atom": 54, "magnetic_order": "none"}, "notes_on_the_results": {"notes": ["No line or strength counts as a value, since the structure is unstable.", "The Born charges, as means over directions and each element's atoms, are 1.67 for Tl, 3.47 for In and −1.41 for F. A line's dipole needn't follow from the mean Born charges, since their principal values run from −2.07 to −1.08 for F.", "An imaginary frequency means that in r²SCAN the crystal would distort along that vibration. Moving the atoms along the vibration at 103i cm⁻¹ would lower the space group to I4/m, R-3 or C2/m, or further, depending on how its components are combined.", "The remaining notes are on the crystal's structure and ground state.", "Another structure of this formula, one from Alexandria in space group P2_1/c, lies 54 meV per atom below the crystal."]}, "run_times": {"this_property": ["r²SCAN DFPT Γ-point phonons, permittivity and Born charges with their ground state (10 atoms, 4×4×4 k-mesh, further k-points of its own for the field's response): 20 s on 16 vCPUs (AMD EPYC)."]}}